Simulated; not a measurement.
{"material": "HfO2 with La on 12.5% of the cation sites and compensating vacancies on 3.12% of the O sites, stress-free", "series": ["Fluorite oxides with 4 La on cation sites and 2 anion vacancies, in a cell of 32 formula units, stress-free: the host changes", "HfO2 with 4 X on cation sites and 2 anion vacancies, in a cell of 32 formula units, stress-free: the element X changes", "HfO2 with 2n La on cation sites and n anion vacancies, in a cell of 32 formula units, stress-free: the number n changes", "HfO2 with 4 La on cation sites and 2 anion vacancies, in a cell of 32 formula units, stress-free: the dopants' arrangement changes"], "method": "Plane-wave PAW DFT in our DFT code, with static nuclei, in a neutral periodic cell of 32 formula units, Hf28La4O62. Structures were searched with the learned potential PET-MAD, which also proposed the steps, and relaxed on r²SCAN+rVV10's forces at the k-point (¼, ¼, ¼). Values in r²SCAN, PBEsol and LDA are each relaxed again in that functional, on its own lattice, and HSE06's are single points on the r²SCAN+rVV10 structures. Energies, gaps and charges are taken on four k-points that include Γ, after a search for lower electronic states, which also tries spin in the main method, and in the others if the gap is narrow. A gap is between the last filled and the first empty level there, a defect's included. The smooth cutoff is centred at 570 eV, or 510 eV in HSE06. The cell's edges are free and its angles held, but for the monoclinic phase's own. The polar phase's long axis is a, its polar and spacer layers alternate along b, and its polar axis is c. Space groups are those of the pure oxides. Each phase was tested for a plateau by relaxing its atoms further, towards 0.001 eV/Å, and then its cell if they moved, and any fall of over 0.5 meV per formula unit was kept. The cations are in one fixed quasi-random arrangement. Coordinations are Hoppe's effective ones, with their weighted bond lengths. PET-MAD tried each compensating vacancy or guest anion on each site in turn, separately in each stress-free phase. With several such vacancies that reaches only a few of their arrangements, so a phase's lowest one may lie several to tens of meV per formula unit under the one that is given. The search for the tetragonal phase leans against forms in which Hf and Zr lose their eighth bond, and of two searches for a sevenfold phase, one that keeps it whole is preferred to one that half collapses. Two cells' levels are lined up by the mean electrostatic potential at their O atoms. There is no vibrational, surface or interface energy.", "known_errors": ["The checks against measurements give mean differences, for r²SCAN+rVV10 unless another method is named. Our marks were set beforehand. A value's is in brackets, and changes between compositions or stresses have to be within 50% of their size, with 80% going the right way.", "The polar phase's lattice constants, against measured ones of HfO2 with Ce, Y or Zr and of ZrO2: 0.6% off on 16 values (mark 1%). This met our marks.", "The HSE06 gap, against a film of Hf0.5Zr0.5O2: 6% too high on 1 value (mark 10%). This met our marks.", "The tetragonal phase's energy over the monoclinic's at 0 K, against the heats of that change in hot HfO2 and ZrO2: 28% too high on 2 values (mark 30%); the change is 98% off. This missed our marks.", "Whether the dopants with which one lab found a high remanent polarisation (Y, La, Sr, Ba, Nd, Sm and Er) favour polar over monoclinic HfO2, at 6.25%, more than those with a low one (Al, Ga, In, Mg, Co and Ni): 42 of 42 pairs go the right way. This met our marks. The order within either group wasn't tested.", "Which way HfO2's phases move with more Y, Sr, Ba, Mg or Ce, against experiment: 5 of 6 go the right way. This met our marks. The wrong one is Mg's.", "Other dopants weren't checked, nor the effects of vacancies or strain.", "VASP's r²SCAN+rVV10 differs by 6% on 23 energies (of 36 meV per formula unit on average).", "In undoped crystals, on 33 energies (of 47 meV per formula unit on average), the differences from the RPA are 6% for r²SCAN+rVV10, 33% for r²SCAN, 13% for PBEsol, 35% for LDA and 50% for HSE06.", "A doped cell's stress-free phases are searched twice, the second time harder. So a lower form may remain.", "Another quasi-random arrangement of the dopants changed 84 energies between phases by 24% on average, and 28 meV per formula unit at most."], "doubts": ["Some of these results are doubtful; see the notes after them."], "energy_over_the_polar_phase_meV_per_formula_unit": {"monoclinic (P2₁/c)": {"r²SCAN+rVV10": -2.5, "r²SCAN": -18.7, "PBEsol": -17.4, "LDA": -2.9, "HSE06": -29.4, "methods_agree_on_the_sign": "yes"}, "antipolar orthorhombic (Pbca)": {"r²SCAN+rVV10": -4.0, "r²SCAN": -0.7, "PBEsol": -1.5, "LDA": -3.1, "HSE06": 2.7, "methods_agree_on_the_sign": "no"}, "tetragonal (P4₂/nmc)": {"r²SCAN+rVV10": -13.0, "r²SCAN": -9.6, "PBEsol": -16.0, "LDA": -25.6, "HSE06": -15.1, "methods_agree_on_the_sign": "yes"}, "non-polar orthorhombic (Pbcn)": {"r²SCAN+rVV10": 50.7, "r²SCAN": 28.2, "HSE06": 27.7, "methods_agree_on_the_sign": "yes among these, but there is no value in PBEsol and LDA"}}, "lowest_of_these": {"r²SCAN+rVV10": "tetragonal", "r²SCAN": "monoclinic", "PBEsol": "monoclinic or tetragonal (within 2 meV)", "LDA": "tetragonal", "HSE06": "monoclinic"}, "r²SCAN+rVV10_over_the_polar_phase_in_two_other_quasi_random_arrangements_searched_once_meV_per_formula_unit": [{"monoclinic": 24.9, "antipolar": -2.2, "tetragonal": -16.9}, {"monoclinic": -17.2, "antipolar": -14.3, "tetragonal": -39.6}], "changes": {"from": "HfO2, stress-free", "the monoclinic (P2₁/c) phase's energy over the polar phase's, in meV per formula unit": {"r²SCAN+rVV10": 41.7, "r²SCAN": 43.0, "PBEsol": 43.4, "LDA": 46.7, "HSE06": 39.9, "methods_agree_on_the_sign": "yes"}, "the antipolar orthorhombic (Pbca) phase's energy over the polar phase's, in meV per formula unit": {"r²SCAN+rVV10": 15.8, "r²SCAN": 15.3, "PBEsol": 15.2, "LDA": 15.5, "HSE06": 16.1, "methods_agree_on_the_sign": "yes"}, "the tetragonal (P4₂/nmc) phase's energy over the polar phase's, in meV per formula unit": {"r²SCAN+rVV10": -94.3, "r²SCAN": -92.3, "PBEsol": -91.3, "LDA": -93.9, "HSE06": -92.3, "methods_agree_on_the_sign": "yes"}, "the non-polar orthorhombic (Pbcn) phase's energy over the polar phase's, in meV per formula unit": {"r²SCAN+rVV10": -15.2, "r²SCAN": 7.8, "HSE06": 31.8, "methods_agree_on_the_sign": "no among these, but there is no value in PBEsol and LDA"}, "the polar phase's gap, in eV": {"r²SCAN+rVV10": -0.49, "r²SCAN": -0.46, "PBEsol": -0.4, "LDA": -0.45, "HSE06": -0.5, "methods_agree_on_the_sign": "yes"}, "the polar phase's last filled and first empty levels, in eV": {"HSE06": [0.12, -0.38]}}, "phases": {"polar orthorhombic (Pca2₁)": {"search": "PET-MAD relaxed 227 starts, of which 189 kept this phase, and r²SCAN+rVV10 refined 18.", "r²SCAN+rVV10": {"a_b_c_A": [5.269, 5.094, 5.146], "volume_per_cation_site_A3": 34.52, "by_element": {"La": {"coordination": 7.4, "bond_A": 2.442, "bader_charge_e": 2.15}, "Hf": {"coordination": 6.4, "bond_A": 2.124, "bader_charge_e": 2.72}, "O": {"coordination": 3.2, "bond_A": 2.137, "bader_charge_e": -1.37}}, "mean_anion_shifts_from_fluorite_A": {"tetragonal_along_a": 0.316, "polar_along_c": 0.217, "antipolar_along_c": 0.221}, "rms_shift_from_the_pure_phase_A": 0.34}, "r²SCAN": {"a_b_c_A": [5.289, 5.107, 5.16]}, "PBEsol": {"a_b_c_A": [5.261, 5.091, 5.142]}, "LDA": {"a_b_c_A": [5.211, 5.049, 5.099]}, "gap_eV": {"r²SCAN+rVV10": 4.49, "r²SCAN": 4.52, "PBEsol": 3.98, "LDA": 3.92, "HSE06": 5.64}, "lowest_sites_found": [{"what": "anion vacancy", "bonded_sites": ["Hf", "Hf", "La"], "nearest_dopant_A": 2.0, "nearest_vacancy_A": 6.0}, {"what": "anion vacancy", "bonded_sites": ["Hf", "Hf", "Hf", "Hf"], "nearest_dopant_A": 4.1, "nearest_vacancy_A": 6.0}]}, "monoclinic (P2₁/c)": {"search": "PET-MAD relaxed 203 starts, of which 163 kept this phase, and r²SCAN+rVV10 refined 18.", "r²SCAN+rVV10": {"a_b_c_A": [5.325, 5.176, 5.231], "angles_deg": [90.0, 90.0, 98.4], "volume_per_cation_site_A3": 35.66, "by_element": {"La": {"coordination": 6.6, "bond_A": 2.392, "bader_charge_e": 2.15}, "Hf": {"coordination": 6.5, "bond_A": 2.123, "bader_charge_e": 2.71}, "O": {"coordination": 3.3, "bond_A": 2.137, "bader_charge_e": -1.36}}}, "r²SCAN": {"a_b_c_A": [5.354, 5.198, 5.236], "angles_deg": [90.0, 90.0, 98.6]}, "PBEsol": {"a_b_c_A": [5.328, 5.18, 5.226], "angles_deg": [90.0, 90.0, 98.8]}, "LDA": {"a_b_c_A": [5.272, 5.135, 5.187], "angles_deg": [90.0, 90.0, 98.7]}, "gap_eV": {"r²SCAN+rVV10": 4.18, "r²SCAN": 4.22, "PBEsol": 3.7, "LDA": 3.66, "HSE06": 5.29}, "last_filled_and_first_empty_levels'_shifts_from_the_polar_phase_eV": {"HSE06": [-0.1, -0.46]}, "lowest_sites_found": [{"what": "anion vacancy", "bonded_sites": ["Hf", "Hf", "La"], "nearest_dopant_A": 2.1, "nearest_vacancy_A": 5.5}, {"what": "anion vacancy", "bonded_sites": ["Hf", "Hf", "Hf"], "nearest_dopant_A": 3.6, "nearest_vacancy_A": 5.5}]}, "antipolar orthorhombic (Pbca)": {"search": "PET-MAD relaxed 171 starts, of which 170 kept this phase, and r²SCAN+rVV10 refined 18.", "r²SCAN+rVV10": {"a_b_c_A": [5.278, 5.054, 5.143], "volume_per_cation_site_A3": 34.29, "by_element": {"La": {"coordination": 7.0, "bond_A": 2.419, "bader_charge_e": 2.15}, "Hf": {"coordination": 6.5, "bond_A": 2.128, "bader_charge_e": 2.72}, "O": {"coordination": 3.2, "bond_A": 2.139, "bader_charge_e": -1.36}}}, "r²SCAN": {"a_b_c_A": [5.289, 5.072, 5.158]}, "PBEsol": {"a_b_c_A": [5.27, 5.056, 5.139]}, "LDA": {"a_b_c_A": [5.225, 5.012, 5.094]}, "gap_eV": {"r²SCAN+rVV10": 4.37, "r²SCAN": 4.39, "PBEsol": 3.87, "LDA": 3.85, "HSE06": 5.48}, "last_filled_and_first_empty_levels'_shifts_from_the_polar_phase_eV": {"HSE06": [-0.15, -0.32]}, "lowest_sites_found": [{"what": "anion vacancy", "bonded_sites": ["Hf", "Hf", "La"], "nearest_dopant_A": 2.0, "nearest_vacancy_A": 6.6}, {"what": "anion vacancy", "bonded_sites": ["Hf", "Hf", "La"], "nearest_dopant_A": 2.0, "nearest_vacancy_A": 6.6}]}, "tetragonal (P4₂/nmc)": {"search": "PET-MAD relaxed 203 starts, of which 162 kept this phase, and r²SCAN+rVV10 refined 18.", "r²SCAN+rVV10": {"a_b_c_A": [5.191, 5.137, 5.133], "volume_per_cation_site_A3": 34.22, "by_element": {"La": {"coordination": 7.6, "bond_A": 2.44, "bader_charge_e": 2.15}, "Hf": {"coordination": 6.7, "bond_A": 2.138, "bader_charge_e": 2.73}, "O": {"coordination": 3.3, "bond_A": 2.155, "bader_charge_e": -1.37}}, "rms_shift_from_the_pure_phase_A": 0.34, "share_of_Hf_and_Zr_with_eight_bonds_of_those_that_vacancies_allow": 0.48}, "r²SCAN": {"a_b_c_A": [5.206, 5.154, 5.153]}, "PBEsol": {"a_b_c_A": [5.183, 5.132, 5.128]}, "LDA": {"a_b_c_A": [5.133, 5.084, 5.081]}, "gap_eV": {"r²SCAN+rVV10": 4.41, "r²SCAN": 4.49, "PBEsol": 3.93, "LDA": 3.9, "HSE06": 5.59}, "last_filled_and_first_empty_levels'_shifts_from_the_polar_phase_eV": {"HSE06": [-0.03, -0.08]}, "note": "It's nearer to the cubic phase than to the tetragonal one, and that shift is from the cubic one.", "lowest_sites_found": [{"what": "anion vacancy", "bonded_sites": ["Hf", "Hf", "Hf", "Hf"], "nearest_dopant_A": 4.3, "nearest_vacancy_A": 6.3}, {"what": "anion vacancy", "bonded_sites": ["Hf", "Hf", "Hf", "Hf"], "nearest_dopant_A": 4.3, "nearest_vacancy_A": 6.3}]}, "non-polar orthorhombic (Pbcn)": {"search": "PET-MAD relaxed 275 starts, of which 178 kept this phase, and r²SCAN+rVV10 refined 18.", "r²SCAN+rVV10": {"a_b_c_A": [5.426, 5.081, 5.172], "volume_per_cation_site_A3": 35.65, "by_element": {"La": {"coordination": 6.7, "bond_A": 2.403, "bader_charge_e": 2.15}, "Hf": {"coordination": 6.0, "bond_A": 2.102, "bader_charge_e": 2.72}, "O": {"coordination": 3.0, "bond_A": 2.118, "bader_charge_e": -1.37}}}, "r²SCAN": {"a_b_c_A": [5.668, 5.01, 5.247]}, "gap_eV": {"r²SCAN+rVV10": 4.01, "r²SCAN": 3.99, "HSE06": 5.14}, "last_filled_and_first_empty_levels'_shifts_from_the_polar_phase_eV": {"HSE06": [-0.26, -0.77]}, "lowest_sites_found": [{"what": "anion vacancy", "bonded_sites": ["Hf", "La", "La"], "nearest_dopant_A": 2.0, "nearest_vacancy_A": 3.1}, {"what": "anion vacancy", "bonded_sites": ["Hf", "Hf", "La"], "nearest_dopant_A": 2.0, "nearest_vacancy_A": 3.1}]}}, "r²SCAN+rVV10_structure_of_the_polar_phase": {"cell_A": [[10.537, 0.0, 0.0], [0.0, 10.188, 0.0], [0.0, 0.0, 10.292]], "fractional_positions": {"La": "0.0067 0.9993 0.0085; 0.2424 0.4921 0.2441; 0.4992 0.4832 0.5028; 0.5081 0.7715 0.7441", "Hf": "0.0032 0.0118 0.4932; 0.9713 0.2503 0.2556; 0.9800 0.2486 0.7482; 0.0179 0.5080 0.0099; 0.0115 0.5131 0.5092; 0.9828 0.7387 0.2569; 0.0112 0.7425 0.7634; 0.2277 0.0091 0.2588; 0.2192 0.0087 0.7347; 0.2632 0.2312 0.9835; 0.2549 0.2393 0.4929; 0.2482 0.5159 0.7388; 0.2700 0.7381 0.9964; 0.2622 0.7469 0.4971; 0.5106 0.0125 0.0096; 0.5010 0.0086 0.4895; 0.5124 0.2417 0.2544; 0.4791 0.2162 0.7478; 0.5147 0.5085 0.9827; 0.4832 0.7435 0.2480; 0.7359 0.0030 0.2558; 0.7455 0.9991 0.7722; 0.7611 0.2497 0.0003; 0.7608 0.2532 0.5016; 0.7304 0.5183 0.2444; 0.7643 0.5181 0.7610; 0.7649 0.7412 0.9972; 0.7564 0.7381 0.4975", "O": "0.1504 0.1533 0.1304; 0.1085 0.1533 0.3731; 0.1153 0.1496 0.6182; 0.1239 0.1569 0.8642; 0.0430 0.4157 0.1884; 0.1667 0.4107 0.4562; 0.0767 0.4142 0.6965; 0.1954 0.4122 0.9907; 0.1193 0.6687 0.1183; 0.1051 0.6502 0.3852; 0.1394 0.6491 0.6285; 0.1274 0.6237 0.8749; 0.0624 0.9148 0.2148; 0.1770 0.9215 0.4376; 0.0482 0.9131 0.6651; 0.1637 0.8745 0.8855; 0.3962 0.1520 0.1158; 0.3682 0.1020 0.3679; 0.3623 0.1142 0.6130; 0.3611 0.0895 0.8669; 0.3815 0.3410 0.3613; 0.3403 0.3548 0.6536; 0.4234 0.3420 0.9019; 0.3926 0.6197 0.1123; 0.3602 0.6299 0.3671; 0.3715 0.6202 0.6233; 0.3721 0.6048 0.8715; 0.3134 0.8569 0.1714; 0.4302 0.8434 0.4266; 0.3174 0.8639 0.6575; 0.4205 0.8516 0.9422; 0.6435 0.1390 0.1321; 0.6147 0.1364 0.3904; 0.6150 0.1445 0.8843; 0.5460 0.4046 0.1497; 0.6630 0.3769 0.3746; 0.5998 0.2892 0.6178; 0.6762 0.4031 0.9037; 0.6319 0.6459 0.1205; 0.6185 0.6488 0.3674; 0.6546 0.5964 0.6225; 0.6360 0.6382 0.8774; 0.5632 0.9161 0.1828; 0.6705 0.9026 0.4204; 0.5720 0.0206 0.6751; 0.6601 0.9026 0.9288; 0.8774 0.1262 0.1351; 0.8586 0.1117 0.3787; 0.8608 0.1086 0.6268; 0.8609 0.1288 0.8738; 0.8078 0.3579 0.1616; 0.9184 0.3491 0.4270; 0.8336 0.3623 0.6617; 0.9300 0.3551 0.9196; 0.8782 0.6149 0.1265; 0.8610 0.6002 0.3777; 0.8987 0.6334 0.6341; 0.8849 0.6157 0.8838; 0.8252 0.8566 0.1557; 0.9144 0.8457 0.4260; 0.7378 0.8351 0.6668; 0.8879 0.8591 0.8735"}}, "notes_on_the_results": {"doubts": ["The cell that is listed as tetragonal is so only on average. It has distorted with the cell's own period, and only 48% of the Hf and Zr that could have eight bonds keep them. An undistorted tetragonal phase would lie higher.", "In PBEsol, the Pbcn phase relaxed to a structure nearer to the tetragonal phase. It ended 0.35 Å rms from the pure tetragonal phase, with 6 atoms over 0.7 Å from its sites, and 25% of the way to the polar phase.", "In LDA, the Pbcn phase relaxed to a structure nearer to the tetragonal phase. It ended 0.34 Å rms from the pure tetragonal phase, with 4 atoms over 0.7 Å from its sites, and 23% of the way to the polar phase."]}, "run_times": ["one phase's search with PET-MAD, and its r²SCAN+rVV10 relaxations in our DFT code, 11 runs (94 atoms): 1,418 to 2,703 s each on 4 vCPUs (AMD EPYC, Intel Xeon).", "one phase's search with PET-MAD, and its r²SCAN+rVV10 relaxations in our DFT code, 9 runs (94 atoms): 1,170 to 4,107 s each on 8 vCPUs (AMD EPYC).", "tighter r²SCAN+rVV10 relaxations of the phases in our DFT code, 13 runs (94 atoms): 64 to 204 s each on 8 vCPUs (AMD EPYC, Intel Xeon).", "r²SCAN+rVV10 single points in our DFT code, with a search for lower electronic states and Bader charges (94 atoms): 560 s on 16 vCPUs (AMD EPYC).", "the phases, bands and saddle relaxed again in r²SCAN, in our DFT code, with steps from PET-MAD (94 atoms): 1,114 s on 8 vCPUs (AMD EPYC).", "tighter r²SCAN relaxations of the phases in our DFT code (94 atoms): 271 s on 8 vCPUs (AMD EPYC).", "r²SCAN single points in our DFT code, with a search for lower electronic states (94 atoms): 281 s on 16 vCPUs (AMD EPYC).", "the phases, bands and saddle relaxed again in PBEsol, in our DFT code, with steps from PET-MAD (94 atoms): 1,312 s on 8 vCPUs (AMD EPYC).", "tighter PBEsol relaxations of the phases in our DFT code (94 atoms): 227 s on 8 vCPUs (Intel Xeon).", "PBEsol single points in our DFT code, with a search for lower electronic states (94 atoms): 75 s on 16 vCPUs (AMD EPYC).", "the phases, bands and saddle relaxed again in LDA, in our DFT code, with steps from PET-MAD (94 atoms): 895 s on 8 vCPUs (AMD EPYC).", "tighter LDA relaxations of the phases in our DFT code (94 atoms): 192 s on 8 vCPUs (Intel Xeon).", "LDA single points in our DFT code, with a search for lower electronic states (94 atoms): 61 s on 16 vCPUs (AMD EPYC).", "HSE06 single points in our DFT code, with a search for lower electronic states (94 atoms): 67 s on one H200.", "r²SCAN+rVV10 single points in our DFT code, with a search for lower electronic states, 2 runs (94 atoms): 102 to 157 s each on 16 vCPUs (AMD EPYC, Intel Xeon)."]}